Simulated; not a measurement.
{"formula": "ScSi", "space_group": "Cmcm", "property": "relaxed structure and ground state", "method": {"name": "PBEsol", "program": "dft", "in_general": "The crystal is relaxed with density functional theory in a plane-wave PAW code, using PBEsol, a GGA functional, with spin. DFT starts from a learned potential's guess (PET-MAD or PET-OMat) where that lies near the starting structure, and from the starting structure too where the guess goes far. A few collinear magnetic orders are tried wherever a moment survives, and the relaxation keeps the starting symmetry unless such an order lowers it. All this is at 0 K, for perfectly ordered crystals, without zero-point energy, spin–orbit coupling, a Hubbard U or long-range dispersion forces."}, "structure": {"cell": {"a": 3.948, "b": 9.822, "c": 3.639}, "sites": [["Sc", "4c", 0, 0.139, 0.25], ["Si", "4c", 0, 0.4186, 0.25]], "relaxed_in": "PBEsol", "starting_structure": "a calculated one from the Materials Project", "before_relaxation": {"space_group": "Cmcm", "cell": {"a": 3.994, "b": 9.907, "c": 3.667}, "sites": [["Sc", "4c", 0, 0.1392, 0.25], ["Si", "4c", 0, 0.4194, 0.25]]}}, "values": {"volume_Å3_per_atom": 17.64, "density_g_per_cm3": 3.44, "formation_energy_eV_per_atom": -0.91, "band_gap_eV": 0.0, "magnetic_order": "none"}, "notes_on_the_results": {"notes": ["Relaxed ScSi: space group Cmcm, 4 atoms in the primitive cell, 17.64 Å³ per atom, 3.44 g/cm³", "Neighbours: Sc has 7 Si (4 at 2.74, 1 at 2.75 and 2 at 2.93 Å) and 8 Sc (2 at 3.28, 4 at 3.46 and 2 at 3.64 Å). Si has 2 Si at 2.42 Å (97° apart) and 7 Sc (4 at 2.74, 1 at 2.75 and 2 at 2.93 Å).", "Formation energy: −0.910 eV per atom, from hcp Sc (space group P6_3/mmc) and Si (space group Fd-3m).", "Magnetism: no moments. No lower state came from starting with parallel spins.", "Band gap (PBEsol): none, so it is a metal. The density of states at the Fermi level, averaged over about 0.1 eV, is 0.52 per eV per atom."]}, "run_times": {"this_calculation": ["PBEsol single point, 4 runs (4 atoms): from 3 s to 5 s (both of those: 480 k-points, spin-polarised, light settings) on 4 vCPUs (Intel Xeon), summing to 17 s.", "PBEsol relaxation (4 atoms, 480 k-points, 6 steps): 8 s on 4 vCPUs (Intel Xeon).", "PBEsol relaxation (4 atoms, 2,940 k-points, 6 steps): 9 s on 16 vCPUs (AMD EPYC).", "PBEsol single point with band energies (4 atoms, 720 k-points, bands at 491 k-points): 6 s on 4 vCPUs (Intel Xeon).", "Together these used 4.5 vCPU-minutes."]}}